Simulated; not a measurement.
{"formula": "Y4CoCu3", "space_group": "Pmm2", "property": "magnetic ordering temperature, exchange couplings and magnons", "method": {"name": "r²SCAN linear response, with a classical Monte Carlo", "program": "The DFT code and UppASD 6.0.2"}, "notes": ["The spins are turned slightly, with all the electrons free to relax, and the energy is mapped on E = −Σ J e·e over pairs of unit vectors, so a positive J favours parallel spins.", "The model leaves out anisotropy, which can hold a collinear order against a small gain.", "The Curie–Weiss temperature is much rougher than an ordering temperature, and can have the wrong sign where couplings compete.", "A coupling's neighbours are the number of such pairs that an atom of its first site has, on average.", "An element's sites are numbered as they come in the structure.", "The remaining notes are on the crystal's structure and ground state.", "r²SCAN puts the magnetic metals Cr, Fe and Co too low in energy beside many of their compounds, so one that has been made can seem unstable, most of all where that element is among its competing phases.", "r²SCAN can give a metal moments that are too large, or that the real one lacks, and can choose the wrong order."], "caution": "Some of these results are doubtful; see the notes after them.", "values": {"curie_temperature_K": null, "mean_field_temperature_K": null, "curie_weiss_temperature_K": 344, "model_keeps_the_order": false, "magnon_bandwidth_meV": null, "mean_spins_by_hirshfeld_partitioning_μB": {"Co": 1.17}, "chief_couplings": [{"pair": "Co–Co", "distance_Å": 3.73, "neighbours": 2, "J_meV": 38.8}, {"pair": "Co–Co", "distance_Å": 4.43, "neighbours": 2, "J_meV": 1.3}, {"pair": "Co–Co", "distance_Å": 5.79, "neighbours": 4, "J_meV": -3.0}, {"pair": "Co–Co", "distance_Å": 7.45, "neighbours": 2, "J_meV": 3.8}, {"pair": "Co–Co", "distance_Å": 11.18, "neighbours": 2, "J_meV": 0.8}, {"pair": "Co–Co", "distance_Å": 11.18, "neighbours": 4, "J_meV": 0.4}]}, "structure": {"cell": {"a": 3.726, "b": 4.435, "c": 10.272}, "sites": [["Y", "1a", 0, 0, 0], ["Y", "1b", 0, 0.5, 0.2871], ["Y", "1c", 0.5, 0, 0.5124], ["Y", "1d", 0.5, 0.5, 0.7854], ["Co", "1a", 0, 0, 0.7197], ["Cu", "1b", 0, 0.5, 0.5766], ["Cu", "1c", 0.5, 0, 0.2148], ["Cu", "1d", 0.5, 0.5, 0.0781]], "relaxed_in": "r²SCAN", "starting_structure": "a calculated one from the Alexandria database"}, "ground_state": {"method": "r²SCAN", "program": "dft", "energy_above_hull_meV_per_atom": 28, "magnetic_order": "ferromagnetic", "kind_of_order_is_decided_in_this_method": false}, "notes_on_the_results": {"notes": ["In this calculation it is a metal. The moments on Y1 (0.11 μB), Y3 (0.24 μB) and Y4 (0.35 μB) count as induced, and not as spins. Induced moments are by Hirshfeld's partitioning. The spins of Co are given the atoms' own moments, by Hirshfeld's partitioning, since the DFT code's figure for the moment that turns with each is much smaller, or of the other sign. The magnons depend on that choice, and are rough.", "All of one atom's couplings add up to: Co +88.8 meV. The model fades them out between 12 and 24 Å, and each sum is of the faded ones, though the chief couplings are given whole.", "Cooled in UppASD, the model ends in a spiral with a period of about 9.5 Å, 3.8 meV per spin below this order. That gain is 7.8% of the cooled state's energy. In that state the Co–Co pairs at 4.43 Å that are parallel in this order have a mean cosine of −0.85, and the Co–Co pairs at 5.79 Å that are parallel in this order have a mean cosine of −0.85.", "In a classical Monte Carlo (UppASD) the cooled state orders at 152 K, against 372 K in mean field. Since that state isn't the collinear order that was calculated, neither of its temperatures is given as a value. Couplings from small turns may not hold so far from the calculated order, so they suggest only that turning some spins would lower it. Moments this small change their size as they turn, which the model leaves out, so the temperatures may be wrong by a factor of two or more.", "The response is on a k-mesh of 715 points, with a smearing of 0.1 eV.", "A metal's distant couplings converge slowly. In our test on 142 metals of up to 16 atoms, by the force theorem, a k-mesh 1.5 times as fine, with the couplings faded out by 36 Å, changed the mean-field temperature by a median 1%. It changed those stiffnesses and magnon speeds that we would give as values by a median 3%, and one in ten by over 14%, and it reversed the order's stability against small turns in 9 of the metals.", "The remaining notes are on the crystal's structure and ground state.", "The magnetic order is undecided, since the lowest states are too close to rank with confidence."]}, "run_times": {"this_property": ["r²SCAN single point (8 atoms, 100 k-points, spin-polarised, light settings): 18 s on 4 vCPUs (AMD EPYC).", "r²SCAN single point with exchange couplings (8 atoms, 715 k-points, spin-polarised): 8.2 min on 16 vCPUs (Intel Xeon).", "UppASD, classical Heisenberg Monte Carlo temperature scan with the model's ground state (1 spin and 173 couplings per cell, supercells of some thousands of spins): 5.5 min on 2 vCPUs (AMD EPYC).", "Together these used 2.4 vCPU-hours."]}}